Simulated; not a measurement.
{"material": "amorphous Al₈₀Si₂₀ oxynitride with 50% N", "nominal_atomic_percent": {"Al": 35.09, "N": 28.07, "O": 28.07, "Si": 8.77}, "how_its_cells_were_made": "The learned potential PET-MAD-S 1.6 cooled 6 melts of about 99 atoms (starting temperature 3900 to 4400 K) at 85 to 96 K/ps, with its pressure corrected to DFT's, to 45% of their starting temperature, and then to 300 K in a few ps. VASP, in r²SCAN+rVV10 without spin, then relaxed each glass's atoms and volume at 0 K. Springs kept the hot anions from pairing. So fast a quench leaves more disorder than a real glass has, and the composition may really crystallise or unmix.", "cell": "Number 3 of 6. One cell's values scatter about the glass's.", "atoms_in_the_cell": {"Al": 34, "N": 28, "O": 27, "Si": 9}, "structure": {"method": "A learned potential's quench, last relaxed in r²SCAN+rVV10 by our DFT code.", "cubic_cell_side_angstrom": 10.192, "positions_angstrom": {"Al": [[0.52, 0.07, 9.72], [1.31, 1.76, 2.17], [6.59, 3.6, 2.73], [6.07, 1.71, 0.48], [10.0, 4.96, 8.99], [4.87, 9.57, 6.23], [7.52, 7.32, 9.03], [9.39, 9.95, 1.73], [4.53, 9.62, 9.04], [9.89, 8.26, 7.49], [5.18, 9.3, 1.22], [7.95, 0.12, 6.1], [4.04, 2.53, 5.34], [7.71, 0.15, 9.03], [0.81, 5.94, 5.79], [6.59, 2.62, 5.38], [0.32, 9.65, 4.38], [9.83, 7.26, 0.39], [9.39, 2.36, 3.99], [9.42, 4.46, 2.13], [7.9, 5.25, 4.92], [3.11, 7.69, 6.69], [7.17, 4.41, 10.04], [4.9, 2.75, 8.39], [9.65, 2.44, 10.03], [6.36, 4.69, 7.06], [2.94, 4.65, 0.54], [4.94, 6.45, 9.05], [2.05, 0.11, 7.02], [5.54, 6.87, 4.47], [3.26, 9.62, 4.28], [7.03, 0.68, 3.09], [8.9, 7.69, 4.64], [2.57, 2.1, 9.1]], "N": [[8.96, 4.12, 0.34], [1.27, 1.76, 0.19], [3.54, 9.28, 7.49], [1.34, 4.64, 7.04], [6.14, 0.03, 10.04], [3.56, 9.12, 0.36], [0.12, 8.04, 3.55], [5.24, 3.13, 6.66], [10.09, 2.54, 5.72], [10.16, 0.78, 3.08], [7.78, 3.8, 6.32], [7.8, 9.41, 2.42], [5.31, 2.78, 3.87], [0.52, 3.33, 2.83], [3.45, 3.81, 9.06], [5.7, 7.67, 1.81], [2.48, 3.29, 4.92], [9.25, 9.09, 5.8], [0.6, 8.87, 0.76], [6.56, 5.56, 8.72], [7.69, 1.32, 4.68], [4.27, 8.12, 5.15], [8.19, 4.05, 3.51], [2.11, 1.9, 7.33], [9.03, 0.73, 0.01], [7.4, 7.0, 3.79], [1.46, 5.67, 4.1], [9.49, 6.71, 8.8]], "O": [[3.55, 6.25, 7.87], [10.13, 6.08, 1.79], [4.21, 0.7, 5.2], [9.65, 3.26, 8.35], [6.26, 5.81, 5.72], [2.52, 9.27, 2.8], [2.83, 4.23, 2.17], [8.29, 8.81, 8.39], [8.05, 7.35, 0.75], [5.23, 0.33, 2.65], [6.42, 9.88, 6.78], [4.67, 2.48, 1.22], [4.23, 5.9, 0.45], [2.89, 1.55, 2.91], [4.83, 5.7, 3.32], [4.15, 1.28, 8.97], [6.4, 2.91, 9.41], [6.32, 4.86, 1.42], [1.34, 7.4, 6.65], [7.14, 2.07, 1.89], [2.21, 7.04, 1.8], [0.75, 9.65, 8.1], [1.56, 5.26, 9.63], [9.25, 6.19, 5.62], [5.69, 7.97, 8.88], [1.81, 9.89, 5.31], [8.27, 1.28, 7.5]], "Si": [[1.01, 6.79, 2.92], [1.45, 3.01, 6.25], [1.9, 4.13, 3.53], [2.49, 4.96, 8.21], [8.94, 2.72, 6.94], [2.3, 8.63, 1.34], [5.18, 6.08, 1.82], [4.43, 1.86, 2.68], [7.34, 7.83, 2.25]]}}, "density": {"method": "The volume that VASP's r²SCAN+rVV10 gave after the learned potential's quench.", "known_error": "It was 4% from the measured density (root mean square) in 45 oxide glasses and dense films.", "g_per_cm3": 3.13}, "thermal_conductivity": {"method": "Calculated by the harmonic theory of Allen and Feldman, in r²SCAN+rVV10 without spin, by our plane-wave PAW DFT code. That relaxed the cell's atoms again at its volume, to 0.003 eV/Å, and found its force constants by perturbation theory, at 500 eV and Γ. They were interpolated to 4×4×4 wavevectors, with the long-ranged forces of the Born charges. A mode's diffusivity sums its couplings to the others by the heat flux, and we gave that sum's delta function a Gaussian's standard deviation of 1.7 meV, which is four spacings of the lower half of the modes. The modes have Bose–Einstein statistics, and the structure is frozen at every temperature. Anharmonicity, the long free paths of sound waves, any electrons' heat and a film's interfaces are left out.", "known_error": "It usually reads low, and it failed its check on films. For about 55 bulk oxide glasses at room temperature, it gave a median 0.8 of the measured value, and 0.65 to 1.1 for eight in ten. About a quarter of those were measured as diffusivities, which we multiplied by our own heat capacities. For 19 oxide and nitride films the median was 0.8 too, but that range was 0.5 to 1.6, and it predicted the changes between one laboratory's films no better than assuming none. In–Zn and In–Ga–Zn oxides read 0.45 to 0.75, and no oxide of Hf or Zr could be checked. Other temperatures are nearly unchecked, and the cold values can be much lower still, as Si₃N₄'s was at 100 K.", "cautions": ["Some of these results are doubtful; see the notes after them."], "at_300_k_w_per_m_k": 1.51, "along_x_y_and_z_at_300_k_w_per_m_k": [1.47, 1.51, 1.55], "by_temperature_w_per_m_k": {"100 K": 0.571, "150 K": 0.918, "200 K": 1.18, "250 K": 1.37, "300 K": 1.51, "400 K": 1.69, "500 K": 1.79, "600 K": 1.86}, "notes_on_the_results": {"cautions": ["In this cell, halving or doubling the Gaussian changes the value at 100 K by 13%."]}}, "dielectric_response": {"method": "Perturbation theory in r²SCAN+rVV10 by our DFT code, on a shifted 2×2×2 mesh, with the ions' part from the harmonic modes at Γ. One soft mode can dominate that part in a cell.", "known_error": "These weren't themselves checked against measurements. In 356 oxide cells both constants were a median 2% above those of a method in VASP, whose static constant erred by about 25% against measured oxides. That one was 1.6 to 1.8 times too high for five of nine films with much La or Zr, and only 0.4 to 0.6 of the four highest measured constants, those of Nb₂O₅, SrTa₂O₆, LaLuO₃ and a bismuth borate.", "electronic_dielectric_constant": 3.57, "static_dielectric_constant": 10.2, "mean_born_charges_e": {"Al": 2.72, "N": -2.35, "O": -2.04, "Si": 3.17}}, "run_times": ["r²SCAN+rVV10 relaxation, perturbation theory with a field and Allen–Feldman sums in our DFT code (98 atoms): 351 s on 16 vCPUs (AMD EPYC)."]}